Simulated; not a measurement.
{"formula": "NiPdTeO6", "space_group": "P4_2nm", "property": "magnetic ordering temperature, exchange couplings and magnons", "method": {"name": "r²SCAN+U (U = 2.4 eV on Ni) fit to collinear orders' energies, with a classical Monte Carlo", "program": "The DFT code and UppASD 6.0.2", "known_error": "On oxides and fluorides with a U it was mostly too low, and came within a quarter of the measured ordering temperature for 7 of 9 in our first test but only 1 of 11 in a second, where it gave 0.1 to 2 times the measured one, and it was far too high for a ferromagnetic iodide."}, "notes": ["These values belong to the calculated collinear order, which may well not be the real one, and another order would have others.", "The couplings are from the energies of collinear orders, with the relaxed crystal held. 14 runs were made, in cells of up to 36 atoms. The k-meshes have 50 to 100 points.", "The model leaves out anisotropy, which can hold a collinear order against a small gain.", "The Curie–Weiss temperature is much rougher than an ordering temperature, and can have the wrong sign where couplings compete.", "A coupling's neighbours are the number of such pairs that an atom of its first site has, on average.", "With the same couplings, quantum spins S would have mean-field and Curie–Weiss temperatures (S + 1)/S times as large as these classical ones.", "With a U the couplings and magnons may still be too strong. Classical spins order too low, which can hide that in the temperature.", "The values leave out spin–orbit coupling.", "The remaining notes are on the crystal's structure and ground state.", "In our tests on oxides of divalent Mn or Ni, the gap in r²SCAN with a U was mostly too narrow, by up to 1.8 eV.", "r²SCAN+U can choose the wrong magnetic order, or give one to a crystal that really has none."], "caution": "Some of these results are doubtful; see the notes after them.", "values": {"neel_temperature_K": null, "mean_field_temperature_K": null, "curie_weiss_temperature_K": -88, "model_keeps_the_order": false, "magnon_bandwidth_meV": null, "mean_spins_with_what_they_induce_μB": {"Ni": 2.0}, "chief_couplings": [{"pair": "Ni–Ni", "distance_Å": 4.58, "neighbours": 4, "spins": "half opposed", "J_meV": -1.27}, {"pair": "Ni–Ni", "distance_Å": 5.63, "neighbours": 4, "spins": "half opposed", "J_meV": -2.16}, {"pair": "Ni–Ni", "distance_Å": 5.63, "neighbours": 4, "spins": "half opposed", "J_meV": -0.92}, {"pair": "Ni–Ni", "distance_Å": 6.48, "neighbours": 2, "spins": "opposed", "J_meV": -2.61}, {"pair": "Ni–Ni", "distance_Å": 9.2, "neighbours": 2, "spins": "parallel", "J_meV": -0.05}]}, "structure": {"cell": {"a": 4.581, "c": 9.201}, "sites": [["Ni", "2a", 0, 0, 0], ["Pd", "2a", 0, 0, 0.3327], ["Te", "2a", 0, 0, 0.6679], ["O", "4c", 0.1903, 0.1903, 0.5042], ["O", "4c", 0.1926, 0.1926, 0.829], ["O", "4c", 0.1997, 0.1997, 0.1664]], "relaxed_in": "r²SCAN+U (U = 2.4 eV on Ni)", "starting_structure": "a calculated one from the Alexandria database"}, "ground_state": {"method": "r²SCAN+U", "program": "dft", "energy_above_hull_meV_per_atom": 0, "magnetic_order": "antiferromagnetic"}, "notes_on_the_results": {"notes": ["They are fitted to E = −Σ J e·e over pairs of unit vectors, so a positive J favours parallel spins. There are 5 couplings, out to 9.2 Å, which take in those of longer bonds. The fit has no separate term for 4 bonds within that reach, the shortest at 6.48 Å, so their couplings are either missing or taken in by others. The fit misses the energies by 0.04 meV per spin, where those energies span 14 meV per spin.", "All of one atom's couplings add up to: Ni +5.13 meV. In such a sum each counts as positive where it favours this order. In the model, parallel spins lie 14 meV per spin above this order, with the structure held.", "Cooled in UppASD, the model ends in a spiral or canted state, 1.4 meV per spin below this order. That gain is 35.7% of the cooled state's energy. In that state the Ni–Ni pairs at 5.63 Å that are parallel in this order have a mean cosine of −0.38, and the Ni–Ni pairs at 5.63 Å that are opposed in this order have a mean cosine of −0.38.", "In a classical Monte Carlo (UppASD) the cooled state orders at 11 K, against 31 K in mean field. Since that state isn't the collinear order that was calculated, neither of its temperatures is given as a value."]}, "run_times": {"this_property": ["r²SCAN+U single point, 12 runs (36 atoms, spin-polarised): from 15 s (75 k-points) to 57 s (60 k-points) on 16 vCPUs (AMD EPYC), summing to 5.6 min.", "r²SCAN+U single point, 2 runs (18 atoms, 100 k-points, spin-polarised): 31 to 40 s each on 4 vCPUs (AMD EPYC).", "UppASD, classical Heisenberg Monte Carlo temperature scan with the model's ground state (4 spins and 32 couplings per cell, supercells of some thousands of spins): 37 s on 16 vCPUs (AMD EPYC).", "Together these used 1.7 vCPU-hours."]}}